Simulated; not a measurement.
{"formula": "Sc6Mg2O", "space_group": "Fm-3m", "property": "Bader charges", "method": {"name": "r²SCAN, with Bader's analysis of the density", "program": "our DFT code", "known_error": "In our tests on over 100 crystals, our DFT code's and VASP's mean charges of an element differed by 0.01 e in the median, and by about 0.3 e at most, in perchlorates, where our DFT code's match a calculation with all the electrons."}, "notes": ["A Bader charge is not an oxidation state: in a salt it's usually smaller, and in an alloy it also counts how the atoms share the space.", "Our own script averages the atoms' charges, and gives any maximum of the density on a bond between two like atoms of a non-metal or metalloid to those atoms.", "Electrons between the atoms, as in an electride, count as an atom's unless the density has a maximum there."], "caution": "Some of these results are doubtful; see the notes after them.", "structure": {"cell": {"a": 9.096}, "sites": [["Sc", "24e", 0.245, 0, 0], ["Mg", "8c", 0.25, 0.25, 0.25], ["O", "4a", 0, 0, 0]], "relaxed_in": "r²SCAN", "starting_structure": "a calculated one from the Alexandria database"}, "values": {"mean_charges_e": {"Sc": 0.64, "Mg": null, "O": -1.66}, "mean_basin_volumes_Å3": {"Sc": 19.6, "Mg": 15.2, "O": 12.8}, "electrons_outside_the_atoms_per_formula_unit": null}, "ground_state": {"method": "r²SCAN", "program": "our DFT code", "energy_above_hull_meV_per_atom": 52, "magnetic_order": "ferromagnetic", "kind_of_order_is_decided_in_this_method": false}, "notes_on_the_results": {"notes": ["The density has maxima away from the nuclei, whose 3.18 electrons per formula unit belong to no atom.", "Some are so faint that a small change of the density could remove them. Mg has +0.50 e with them and about −0.71 without, so its charge is not settled.", "The basins leave out 15% of the cell, where the density is under 0.001 electrons per bohr³ or belongs to no atom.", "The remaining notes are on the crystal's structure and ground state.", "The magnetic order is undecided, since the lowest states are too close to rank with confidence. DFT often gives a metal weak moments that the real one lacks, so this one's may not be real."]}, "run_times": {"this_property": ["Our DFT code, r²SCAN single point with Bader charges (9 atoms, 8×8×8 k-mesh, spin-polarised): 29 s on 4 vCPUs (AMD EPYC)."]}}